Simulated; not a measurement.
{"formula": "YIn(BO3)2", "space_group": "R-3", "property": "surface energy and band edges", "of": {"face": "(0 1 -1 2)", "termination": "half a plane of O, with half a plane of B2O2 at 1.10 Å, half a plane of O at 2.11 Å and YIn at 2.93 Å beneath it as cut"}, "method": {"name": "r²SCAN on a slab, with HSE06 for the band edges that are marked so", "program": "dft", "known_error": "In our tests on ten faces, ionisation energies were on average 0.4 eV off in HSE06 and 0.8 in r²SCAN, and up to 1.1 and 1.7 too low (MgO), and seven faces' affinities 0.3 and 0.4 eV off on average, and up to 0.9 and 1.2; the surface energy is untested."}, "notes": ["The band edges are the crystal's own, and leave out the face's states in the gap.", "The cut isn't flat, but goes round some atoms.", "The cut breaks 13.4 Y–O (2.28 Å) and 6.7 In–O (2.17 Å) bonds per nm², for the two new faces together.", "The slab is bare and stoichiometric. A learned potential (PET-OMat) chose its cut and starting positions, from which r²SCAN relaxed it, with its middle held. A reconstruction may have been missed.", "The remaining notes are on the crystal's structure and ground state.", "The gap in r²SCAN is typically 20 to 30% too narrow, by our tests."], "caution": "Some of these results are doubtful; see the notes after them.", "values": {"surface_energy_J_per_m2": 1.1, "ionisation_energy_eV": 7.92, "electron_affinity_eV": 3.23, "ionisation_energy_hse06_eV": 8.76, "electron_affinity_hse06_eV": 2.94, "gap_at_face_eV": 3.94, "filled_surface_states_above_valence_top_eV": 0.59, "empty_surface_states_below_conduction_bottom_eV": 0.17, "tensile_surface_stress_averaged_over_directions_N_per_m": 0.8, "outer_atoms_move_out_from_slab_middle_A": {"O": -1.91}}, "structure": {"cell": {"a": 4.903, "c": 16.107}, "sites": [["Y", "3a", 0, 0, 0], ["In", "3b", 0, 0, 0.5], ["B", "6c", 0, 0, 0.245], ["O", "18f", 0.0096, 0.2855, 0.2469]], "relaxed_in": "r²SCAN", "starting_structure": "a calculated one, made by putting other elements into a structure from the Materials Project or the Crystallography Open Database and relaxing it with the learned potential PET-OMat", "slab": {"atoms": 50, "thickness_A": 18.8, "surface_cell": {"a": 4.9, "b": 6.07, "gamma": 90.0}}}, "ground_state": {"method": "r²SCAN", "program": "dft", "energy_above_hull_meV_per_atom": 15, "magnetic_order": "none"}, "notes_on_the_results": {"notes": ["Relaxing moves O atoms by up to 2.3 Å, so the values are of a face that has rearranged, and may no longer end as it was cut."]}, "run_times": {"this_property": ["The learned potential PET-OMat, first guess at the structure, which DFT may not use (10 atoms): 7 s on 4 vCPUs (Intel Xeon).", "The learned potential PET-OMat, screening and relaxations of candidate slabs, 3 runs (at most 128 atoms): from 84 s (1 face) to 9.2 min (13 faces) on 16 vCPUs (Intel Xeon), summing to 12 min.", "r²SCAN relaxation in a fixed cell, 6 runs (cell with vacuum): from 13 s (30 atoms, 12 k-points, 6 steps) to 38 s (60 atoms, 8 k-points, 8 steps) on 16 vCPUs, summing to 2.6 min.", "r²SCAN single point, 8 runs: from 6 s (20 atoms, 75 k-points) to 25 s (60 atoms, 15 k-points, cell with vacuum) on 16 vCPUs (AMD EPYC), summing to 2.2 min.", "r²SCAN single point, 4 runs: from 7 s (10 atoms, 135 k-points) to 22 s (10 atoms, 140 k-points) on 4 vCPUs, summing to 64 s.", "r²SCAN single point with band energies, 3 runs (bands at 29 k-points, cell with vacuum): from 26 s (50 atoms, 20 k-points) to 55 s (80 atoms, 15 k-points) on 16 vCPUs, summing to 2.0 min.", "r²SCAN single point with band energies, 2 runs (10 atoms, bands at 1 k-point): 5 s (4×4×4 k-mesh) and 5 s (81 k-points) on 4 vCPUs.", "HSE06 single point (10 atoms, 4×4×4 k-mesh): 8 s on 16 vCPUs (AMD EPYC).", "HSE06 single point, 3 runs (6 k-points, cell with vacuum): from 27 s (30 atoms) to 54 s (60 atoms) on 16 vCPUs (AMD EPYC), summing to 2.0 min.", "Together these used 5.7 vCPU-hours.", "These runs were for 3 cuts of its faces together."]}}